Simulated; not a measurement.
{"formula": "BaSrMgSn", "space_group": "F-43m", "property": "relaxed structure and formation energy", "method": {"name": "r²SCAN", "program": "dft", "known_error": "On alloys and other crystals with few anions or none in our tests, it missed measured formation enthalpies by 0.05 eV per atom and volumes by 1.5% on average. Its competing phases and elements may have used any of our builds. Put on one zero, their energies agreed within 0.13 meV per atom in nine of ten, but about one magnetic run in fifty ended in another state."}, "notes": ["A learned potential took the relaxation's first steps, and DFT finished it. No distortion of lower symmetry was looked for, except any that an order of spins or orbitals brings, so the crystal may be unstable against one.", "The values with spin–orbit coupling rest on a further run, with no atom moved. All the others leave it out.", "The hull is built from a list of measured and predicted phases of these elements, in the same method. Most of those were relaxed by a learned potential and then loosely by DFT, which in a few left the potential's cell as it was.", "The states at the Fermi level are averaged over about 0.1 eV.", "Our list of phases has no other structure of this formula, so none was compared.", "r²SCAN puts grey tin, the reference for Sn, about 0.1 eV per atom too far below white tin, the metal (against the real difference in Mehl et al., arXiv:2010.07168). So a metal's formation energy can be about 0.1 eV too high for each Sn atom, as our fit to measured intermetallics also finds, with a wide scatter. That changes its energy above the hull only where elemental Sn is a competing phase."], "values": {"formation_energy_eV_per_atom": -0.454, "energy_above_hull_meV_per_atom": 147, "cohesive_energy_eV_per_atom": 2.65, "band_gap_eV": 0.0, "states_at_fermi_level_per_eV_per_atom": 0.22, "unenhanced_sommerfeld_coefficient_mJ_per_K2_per_mol_of_atoms": 0.52, "density_g_per_cm3": 4.2, "volume_Å3_per_atom": 36.34, "magnetic_order": "none", "formation_energy_with_spin_orbit_eV_per_atom": -0.455, "band_gap_with_spin_orbit_eV": 0.0, "states_at_fermi_level_with_spin_orbit_per_eV_per_atom": 0.22, "dimensions_of_bonding": 3, "is_polar": false, "nearest_neighbours_Å": {"Ba–Mg": 3.61, "Ba–Sn": 3.61, "Sr–Mg": 3.61}, "neighbours": {"Ba": "4 Mg at 3.61 Å, 4 Sn at 3.61 Å and 6 Sr at 4.17 Å", "Sr": "4 Mg at 3.61 Å, 4 Sn at 3.61 Å and 6 Ba at 4.17 Å", "Mg": "4 Sr at 3.61 Å and 4 Ba at 3.61 Å", "Sn": "4 Ba at 3.61 Å and 4 Sr at 3.61 Å"}, "lowest_mixture_of_other_formulas": [{"formula": "BaSrSn", "space_group": "Pnma", "share_of_atoms": 0.671, "formation_energy_eV_per_atom": -0.791, "structure_is_by_analogy": true}, {"formula": "Ba2Mg17", "space_group": "R-3m", "share_of_atoms": 0.25, "formation_energy_eV_per_atom": -0.068, "structure_is_from": "the Materials Project"}, {"formula": "SrMgSn", "space_group": "Pnma", "share_of_atoms": 0.079, "formation_energy_eV_per_atom": -0.667, "structure_is_from": "the Materials Project"}], "energy_above_that_mixture_meV_per_atom": 147}, "structure": {"cell": {"a": 8.346}, "sites": [["Ba", "4a", 0, 0, 0], ["Sr", "4b", 0.5, 0.5, 0.5], ["Mg", "4c", 0.25, 0.25, 0.25], ["Sn", "4d", 0.75, 0.75, 0.75]], "relaxed_in": "r²SCAN", "before_relaxation": {"source": "a calculated one from the Alexandria database", "space_group": "F-43m", "cell": {"a": 8.348}, "sites": [["Ba", "4a", 0, 0, 0], ["Sr", "4b", 0.5, 0.5, 0.5], ["Mg", "4c", 0.25, 0.25, 0.25], ["Sn", "4d", 0.75, 0.75, 0.75]]}}, "notes_on_the_results": {"notes": ["The formation energy is relative to bcc Ba, fcc Sr (ferromagnetic in r²SCAN, unlike the real metal; the moments lower that metal by about 8 meV per Sr atom), hcp Mg and grey Sn.", "No lower state came from starting with parallel or opposed spins.", "It has no gap, as the valence and conduction bands overlap, by at least 0.27 eV.", "With spin–orbit coupling it has no gap, as the valence and conduction bands overlap by at least 0.24 eV. Without it there is none, as they overlap by at least 0.27 eV. The two overlaps come from different k-points, so a change in them needn't all be the coupling's."]}, "run_times": {"relaxation_and_ground_state": ["The learned potential PET-MAD, first guess at the structure, which DFT may not use (4 atoms): 9 s on 4 vCPUs (AMD EPYC).", "r²SCAN single point, 6 runs: from 3 s (4 atoms, 6×6×6 k-mesh, light settings) to 15 s (8 atoms, 108 k-points, spin-polarised, light settings) on 4 vCPUs (AMD EPYC), summing to 47 s.", "r²SCAN relaxation, 2 runs (4 atoms, 3 steps): 5 s (7×7×7 k-mesh) and 8 s (11×11×11 k-mesh) on 4 vCPUs (AMD EPYC).", "r²SCAN single point with band energies, 4 runs (4 atoms, 7×7×7 k-mesh): from 4 s (bands at 13 k-points) to 10 s (bands at 179 k-points) on 4 vCPUs (AMD EPYC), summing to 29 s.", "r²SCAN single point with density of states (4 atoms, 1,024 k-points): 13 s on 4 vCPUs (AMD EPYC).", "r²SCAN+SOC single point with density of states (4 atoms, 1,024 k-points): 13 s on 16 vCPUs (Intel Xeon).", "r²SCAN+SOC single point with band energies (4 atoms, 1,024 k-points, bands at 11 k-points): 27 s on 16 vCPUs (Intel Xeon).", "Together these used 18 vCPU-minutes."]}}